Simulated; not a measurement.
{"formula": "FeRhIr2", "space_group": "Pmm2", "property": "electric field gradients and quadrupole couplings", "method": {"name": "r²SCAN", "program": "dft", "known_error": "These runs use the DFT code's usual PAW data, as the ground state did."}, "notes": ["The gradients are for atoms at rest. Vzz is the tensor's principal value of largest size. A coupling is the size of eQVzz/h, for the isotope's tabulated quadrupole moment Q (Stone, IAEA, INDC(NDS)-0833, 2021). A site's number counts its element's sites in the structure's order.", "Spin–orbit coupling is left out, which can move the gradients at and beside Ir. In our tests it moved some heavy elements' by next to nothing, and Bi's in Bi₂Se₃ by over half.", "The gradients are those of the magnetic state, whose order, uneven filling of the orbitals or slight distortion can give a site a gradient or an asymmetry that the structure's symmetry forbids. Where it makes a site's atoms differ, the largest is given. An NQR line leaves out the hyperfine field of that order, which would split it.", "The remaining notes are on the crystal's structure and ground state.", "r²SCAN puts the magnetic metals Cr, Fe and Co too low in energy beside many of their compounds, so one that has been made can seem unstable, most of all where that element is among its competing phases.", "r²SCAN can give a metal moments that are too large, or that the real one lacks, and can choose the wrong order."], "caution": "Some of these results are doubtful; see the notes after them.", "values": {"sites": {"Fe": {"Vzz_1e21_V_per_m2": -1.15, "asymmetry": 0.17}, "Rh": {"Vzz_1e21_V_per_m2": -0.92, "asymmetry": 0.52}, "Ir1": {"Vzz_1e21_V_per_m2": -3.31, "asymmetry": 0.9, "Vzz_axis": "along c (towards a neighbouring Fe)", "isotope": "191Ir", "quadrupole_coupling_size_MHz": 65.4, "highest_NQR_line_MHz": 36.8}, "Ir2": {"Vzz_1e21_V_per_m2": 4.53, "asymmetry": 0.95, "Vzz_axis": "along b", "isotope": "191Ir", "quadrupole_coupling_size_MHz": 89.4, "highest_NQR_line_MHz": 51.0}}}, "structure": {"cell": {"a": 2.716, "b": 3.761, "c": 5.352}, "sites": [["Fe", "1a", 0, 0, 0], ["Rh", "1d", 0.5, 0.5, 0.244], ["Ir", "1a", 0, 0, 0.5007], ["Ir", "1d", 0.5, 0.5, 0.7509]], "relaxed_in": "r²SCAN", "starting_structure": "a calculated one from the Alexandria database"}, "ground_state": {"method": "r²SCAN", "program": "dft", "energy_above_hull_meV_per_atom": 53, "magnetic_order": "antiferromagnetic"}, "notes_on_the_results": {"notes": ["By Löwdin's projections in the DFT code, Ir1's d orbitals hold 7.88 electrons, and dxy + dx²−y² − (dxz + dyz)/2 − dz² is −0.12, with z along the axis of Vzz; Ir2's d orbitals hold 7.94 electrons, and dxy + dx²−y² − (dxz + dyz)/2 − dz² is −0.02, with z along the axis of Vzz. These counts move charge from anions to cations, so they compare only between sites with like neighbours, and to about 0.03 electron. A positive imbalance makes Vzz more positive, but uneven p orbitals, which aren't counted, often outweigh it.", "The gradient at Ir1 and Ir2 is less sure than the known error says.", "At Fe and Rh, a coarser mesh of k-points may change the gradient by up to a quarter, or by 0.04 × 10²¹ V/m² where it is small.", "Where the asymmetry is near 1, Vzz's sign and axis say little."]}, "run_times": {"this_property": ["r²SCAN single point with electric field gradients (8 atoms, 3,520 k-points, spin-polarised): 71 s on 16 vCPUs (Intel Xeon).", "r²SCAN single point with electric field gradients on a coarser k-mesh as a check (8 atoms, 1,632 k-points, spin-polarised): 48 s on 16 vCPUs (Intel Xeon).", "r²SCAN single point (8 atoms, 792 k-points, spin-polarised): 46 s on 16 vCPUs (Intel Xeon).", "Together these used 44 vCPU-minutes."]}}